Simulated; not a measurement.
{"formula": "La2PdCu3Sn4", "space_group": "P-4m2", "property": "Mössbauer parameters", "of": {"nucleus": "119Sn"}, "method": {"name": "r²SCAN", "program": "dft", "known_error": "In our tests its isomer shifts missed 27 measured ones by 0.12 mm/s on average, and its splittings were typically a quarter off, and too large for tin(II)."}, "notes": ["The parameters are for atoms at rest. Velocities are for the γ ray of 23.87 keV. The splitting has the sign of eQVzz, for the excited level's tabulated quadrupole moment Q of −132 mb (Stone, IAEA, INDC(NDS)-0833, 2021). A site's number counts its element's sites in the structure's order.", "The isomer shift is against CaSnO₃ or SnO₂, from the density at the nucleus by a straight line that is fitted to the measured shifts of 27 sites. How well it ranks similar crystals hasn't been tested.", "Spin–orbit coupling is left out, which can move the gradients at and beside Sn. In our tests it moved some heavy elements' by next to nothing, and Bi's in Bi₂Se₃ by over half.", "Where the asymmetry is near 1, the signs and Vzz's axis say little."], "values": {"sites": {"Sn1": {"isomer_shift_mm_per_s": 1.94, "quadrupole_splitting_mm_per_s": 1.48, "Vzz_1e21_V_per_m2": -17.9, "asymmetry": 0, "Vzz_axis": "along c"}, "Sn2": {"isomer_shift_mm_per_s": 1.97, "quadrupole_splitting_mm_per_s": 1.44, "Vzz_1e21_V_per_m2": -17.3, "asymmetry": 0, "Vzz_axis": "along c"}, "Sn3": {"isomer_shift_mm_per_s": 1.7, "quadrupole_splitting_mm_per_s": 0.26, "Vzz_1e21_V_per_m2": -2.79, "asymmetry": 0.87, "Vzz_axis": "at right angles to c"}}, "mean_isomer_shift_mm_per_s": 1.83}, "structure": {"cell": {"a": 4.55, "c": 10.54}, "sites": [["La", "2g", 0, 0.5, 0.242], ["Pd", "1a", 0, 0, 0], ["Cu", "1b", 0.5, 0.5, 0], ["Cu", "2g", 0, 0.5, 0.6301], ["Sn", "1c", 0.5, 0.5, 0.5], ["Sn", "1d", 0, 0, 0.5], ["Sn", "2g", 0, 0.5, 0.8723]], "relaxed_in": "r²SCAN", "starting_structure": "a calculated one from the Alexandria database"}, "ground_state": {"method": "r²SCAN", "program": "dft", "energy_above_hull_meV_per_atom": 13, "magnetic_order": "none"}, "notes_on_the_results": {"notes": ["By Löwdin's projections, Sn1's valence shell holds 1.47 s and 2.98 p electrons, of which the p orbital along the axis of Vzz holds 1.17 electrons, and the two across it 0.91 each on average; Sn2's valence shell holds 1.48 s and 2.97 p electrons, of which the p orbital along the axis of Vzz holds 1.16 electrons, and the two across it 0.90 each on average; Sn3's valence shell holds 1.41 s and 3.16 p electrons, of which the p orbital along the axis of Vzz holds 1.04 electrons, and the two across it 1.06 each on average. These counts move charge from anions to cations, so they compare only between sites with like neighbours, and to about 0.03 electron. In our tests such counts followed large changes of a gradient, but not always those of about 10%. In a few test crystals an s electron was worth about +3.6 mm/s of shift, and a p electron −0.4."]}, "run_times": {"this_property": ["r²SCAN single point with electric field gradients (10 atoms, 1,800 k-points): 45 s on 16 vCPUs (AMD EPYC).", "r²SCAN single point with electric field gradients (10 atoms, 800 k-points): 71 s on 4 vCPUs (AMD EPYC).", "r²SCAN single point (10 atoms, 384 k-points): 47 s on 4 vCPUs (AMD EPYC).", "Together these used 20 vCPU-minutes."]}}